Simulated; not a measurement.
{"formula": "BaLa4Cr4TiO15", "space_group": "Cmmm", "property": "electric field gradients and quadrupole couplings", "method": {"name": "r²SCAN+U (U = 1 eV on Cr and 1.4 eV on Ti)", "program": "dft", "known_error": "In our tests on 74 crystals, none a known magnet or with a U, 83 quadrupole couplings lay typically 10% from the measured ones, but small ones can be far off, and in four salts with nearly degenerate d orbitals Fe's Mössbauer splittings were mostly 1.6 to 3 times too large."}, "notes": ["The gradients are for atoms at rest. Vzz is the tensor's principal value of largest size. A coupling is the size of eQVzz/h, for the isotope's tabulated quadrupole moment Q (Stone, IAEA, INDC(NDS)-0833, 2021). A site's number counts its element's sites in the structure's order.", "The gradients are those of the magnetic state, whose order, uneven filling of the orbitals or slight distortion can give a site a gradient or an asymmetry that the structure's symmetry forbids. Where it makes a site's atoms differ, the largest is given. An NQR line leaves out the hyperfine field of that order, which would split it.", "The remaining notes are on the crystal's structure and ground state.", "In our tests on oxides, the gap in r²SCAN with a U missed measured ones by 0.5 eV on average, and was about as often too wide as too narrow.", "r²SCAN+U can choose the wrong magnetic order, or give one to a crystal that really has none."], "caution": "Some of these results are doubtful; see the notes after them.", "structure": {"cell": {"a": 5.537, "b": 27.493, "c": 3.899}, "sites": [["Ba", "2a", 0, 0, 0], ["La", "4i", 0, 0.1997, 0], ["La", "4i", 0, 0.3969, 0], ["Cr", "4j", 0, 0.101, 0.5], ["Cr", "4j", 0, 0.2994, 0.5], ["Ti", "2c", 0.5, 0, 0.5], ["O", "2b", 0.5, 0, 0], ["O", "4f", 0.25, 0.25, 0.5], ["O", "4i", 0, 0.1049, 0], ["O", "4i", 0, 0.3004, 0], ["O", "8q", 0.2375, 0.4478, 0.5], ["O", "8q", 0.2498, 0.3492, 0.5]], "relaxed_in": "r²SCAN+U (U = 1 eV on Cr and 1.4 eV on Ti)", "starting_structure": "a calculated one from the Materials Project"}, "values": {"sites": {"Ba": {"Vzz_1e21_V_per_m2": -3.8, "asymmetry": 0.14, "isotope": "137Ba", "quadrupole_coupling_size_MHz": 21.7, "highest_NQR_line_MHz": 10.9}, "La1": {"Vzz_1e21_V_per_m2": -3.59, "asymmetry": 0.29, "Vzz_axis": "along b (towards a neighbouring O)", "isotope": "139La", "quadrupole_coupling_size_MHz": 17.9, "highest_NQR_line_MHz": 3.8}, "La2": {"Vzz_1e21_V_per_m2": -1.84, "asymmetry": 0.38, "Vzz_axis": "along c", "isotope": "139La", "quadrupole_coupling_size_MHz": 9.15, "highest_NQR_line_MHz": 1.93}, "Cr1": {"Vzz_1e21_V_per_m2": 0.63, "asymmetry": 0.96, "isotope": "53Cr", "quadrupole_coupling_size_MHz": 2.3, "highest_NQR_line_MHz": 1.32}, "Cr2": {"Vzz_1e21_V_per_m2": 0.35, "asymmetry": 0.96, "isotope": "53Cr", "quadrupole_coupling_size_MHz": 1.27, "highest_NQR_line_MHz": 0.726}, "Ti": {"Vzz_1e21_V_per_m2": -1.5, "asymmetry": 0.66, "isotope": "49Ti", "quadrupole_coupling_size_MHz": 8.93, "highest_NQR_line_MHz": 1.82}, "O1": {"Vzz_1e21_V_per_m2": -1.91, "asymmetry": 0.51, "isotope": "17O", "quadrupole_coupling_size_MHz": 1.19, "highest_NQR_line_MHz": 0.34}, "O2": {"Vzz_1e21_V_per_m2": 3.55, "asymmetry": 0.07, "isotope": "17O", "quadrupole_coupling_size_MHz": 2.2, "highest_NQR_line_MHz": 0.659}, "O3": {"Vzz_1e21_V_per_m2": 4.12, "asymmetry": 0.31, "isotope": "17O", "quadrupole_coupling_size_MHz": 2.55, "highest_NQR_line_MHz": 0.751}, "O4": {"Vzz_1e21_V_per_m2": 3.56, "asymmetry": 0.02, "isotope": "17O", "quadrupole_coupling_size_MHz": 2.2, "highest_NQR_line_MHz": 0.66}, "O5": {"Vzz_1e21_V_per_m2": 2.77, "asymmetry": 0.3, "isotope": "17O", "quadrupole_coupling_size_MHz": 1.71, "highest_NQR_line_MHz": 0.505}, "O6": {"Vzz_1e21_V_per_m2": 3.78, "asymmetry": 0.06, "isotope": "17O", "quadrupole_coupling_size_MHz": 2.34, "highest_NQR_line_MHz": 0.702}}}, "ground_state": {"method": "r²SCAN+U", "program": "dft", "energy_above_hull_meV_per_atom": 29, "magnetic_order": "antiferromagnetic"}, "notes_on_the_results": {"notes": ["Where the asymmetry is near 1, Vzz's sign and axis say little."]}, "run_times": {"this_property": ["r²SCAN+U single point with electric field gradients (50 atoms, 60 k-points, spin-polarised): 27 s on 16 vCPUs (AMD EPYC)."]}}